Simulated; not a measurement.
{"formula": "K2Hg3Ge2S8", "space_group": "C2", "property": "Seebeck coefficient against doping and temperature", "of": {"carriers": "holes"}, "method": {"name": "Boltzmann equation at a constant relaxation time, on HSE06's bands with spin–orbit coupling, as our own script fitted them to its levels and r²SCAN's", "program": "The DFT code and BoltzTraP2 26.3.1", "known_error": "In our only tests with gaps over 1 eV in r²SCAN, on three oxides and TiCoSb, whose gaps reach 2.2 eV, it fell short of all 14 measured coefficients, typically by a third. Our checks add no k-points between the lines that a note describes, so a value can occasionally be off by several times what they show, above all where many bands cross near an edge, as in a supercell."}, "notes": ["Each mass is that of one parabolic band with as many holes and the same conductivity or Seebeck coefficient.", "The values without an axis are for grains of all orientations side by side. In so low a symmetry the axes are the conductivity's principal ones, which are found anew at each doping and temperature.", "While one sign of carrier conducts, the coefficient depends on how the relaxation time changes with energy, and not on its length. The second set of values has scattering in proportion to the density of states, which in doped crystals missed measurements by more, nearly always falling short, and sometimes had the wrong sign.", "The highest power factor is sought among the dopings of 10¹⁷ to 10²¹ per cm³ that give the coefficient the carriers' own sign, and leave the Fermi level within 0.5 eV of the gap.", "Doping only moves the Fermi level in the static crystal's bands, which is crude at 10²¹ per cm³. Phonon drag and polarons are left out, and whether the crystal can be so doped or so heated isn't calculated.", "The remaining notes are on the crystal's structure and ground state.", "The gap in r²SCAN+rVV10 is typically 20 to 30% too narrow, by our tests."], "structure": {"cell": {"a": 9.722, "b": 8.187, "c": 9.668, "beta": 93.86}, "sites": [["K", "4c", 0.2244, 0, 0.737], ["Hg", "2a", 0, 0.324, 0], ["Hg", "2a", 0, 0.8099, 0], ["Hg", "2b", 0, 0.6384, 0.5], ["Ge", "4c", 0.235, 0.4973, 0.7664], ["S", "4c", 0.0411, 0.3506, 0.7548], ["S", "4c", 0.0761, 0.8428, 0.2424], ["S", "4c", 0.2374, 0.6429, 0.5698], ["S", "4c", 0.2503, 0.1453, 0.0466]], "relaxed_in": "r²SCAN+rVV10", "starting_structure": "a measured one from the Crystallography Open Database"}, "values": {"net_doping_per_cm3": [1e+18, 1e+19, 1e+20, 1e+21], "seebeck_coefficient_microvolt_per_K": {"300 K": [459, 265, 100, 25], "600 K": [553, 356, 173, 55], "900 K": [614, 416, 227, 85]}, "seebeck_coefficient_with_scattering_by_density_of_states_microvolt_per_K": {"300 K": [411, 217, 56, -5], "600 K": [492, 295, 110, -4], "900 K": [543, 346, 155, 10]}, "seebeck_coefficient_by_axis_microvolt_per_K": {"best conducting": {"300 K": [459, 264, 101, 29], "600 K": [556, 360, 179, 62], "900 K": [622, 425, 237, 95]}, "second": {"300 K": [458, 263, 101, 35], "600 K": [557, 360, 180, 67], "900 K": [623, 426, 237, 94]}, "third": {"300 K": [462, 267, 98, -29], "600 K": [542, 345, 153, -21], "900 K": [582, 384, 188, 7]}}, "conductivity_over_relaxation_time_1e18_per_ohm_m_s": {"300 K": [0.035, 0.35, 3.2, 17], "600 K": [0.03, 0.3, 2.8, 16], "900 K": [0.025, 0.25, 2.3, 14]}, "conductivity_over_relaxation_time_by_axis_1e18_per_ohm_m_s": {"best conducting": {"300 K": [0.048, 0.48, 4.4, 27], "600 K": [0.042, 0.41, 3.9, 25], "900 K": [0.035, 0.35, 3.3, 23]}, "second": {"300 K": [0.032, 0.32, 2.9, 18], "600 K": [0.028, 0.27, 2.5, 17], "900 K": [0.023, 0.23, 2.2, 15]}, "third": {"300 K": [0.026, 0.26, 2.4, 5.1], "600 K": [0.022, 0.22, 1.9, 5.1], "900 K": [0.016, 0.16, 1.4, 4.8]}}, "fermi_level_below_the_valence_band_top_eV": {"300 K": [-0.07, -0.01, 0.09, 0.32], "600 K": [-0.21, -0.09, 0.06, 0.31], "900 K": [-0.37, -0.19, 0.0, 0.28]}, "conductivity_mass_in_electron_masses": {"300 K": [0.8, 0.8, 0.88, 1.7], "600 K": [0.93, 0.93, 1.0, 1.8], "900 K": [1.1, 1.1, 1.2, 2.0]}, "seebeck_mass_in_electron_masses": {"300 K": [0.77, 0.77, 0.78, 0.84], "600 K": [0.79, 0.8, 0.81, 0.93], "900 K": [0.85, 0.85, 0.87, 0.99]}, "highest_power_factor_over_relaxation_time_1e10_W_per_m_K2_s": {"300 K": 3.4, "600 K": 8.4, "900 K": 13}, "doping_at_that_power_factor_per_cm3": {"300 K": 5e+19, "600 K": 1e+20, "900 K": 3e+20}, "seebeck_coefficient_at_that_power_factor_microvolt_per_K": {"300 K": 145, "600 K": 149, "900 K": 158}, "gap_of_these_bands_eV": 2.33}, "ground_state": {"method": "r²SCAN+rVV10", "program": "dft", "energy_above_hull_meV_per_atom": 0, "magnetic_order": "none"}, "notes_on_the_results": {"notes": ["The bands are r²SCAN's, corrected by a fit to HSE06's own levels at 36 k-points. Near the edges the fit misses a point that is left out of it by about 3 meV, on average.", "The bands have a gap of 2.33 eV, against a gap of 1.75 eV in r²SCAN with spin–orbit coupling.", "Within 0.3 eV of their top, the valence bands have maxima at the zone-boundary point k = (1, 0, 0) (one valley). Here k is in the reciprocal axes of the conventional cell. Valleys with a barrier of under 15 meV between them count as one. Where two bands cross, the interpolation can make the crossing look like a valley.", "The sums count the calculated bands' states within 1.2 eV of the band edges, with BoltzTraP2's limit on the Fermi function's argument (fd._FD_XMAX) set to 60. For the second set, our script finds the mean squared velocity at each energy in bins of 0.005 meV, on up to eight randomly shifted k-meshes.", "BoltzTraP2 interpolated the bands from 1,280 k-points that symmetry leaves distinct, and misses further points near the edges by about 1 meV. The crystal's lattice planes lie up to 9.6 Å apart, so each k-point near a band edge was put on a line of 16 across the zone, at right angles to those planes. As a check, the sums were repeated with lines of half as many, and with a Fourier series that is smoother from one line to the next, each time with other random shifts. That changes the given tables of Seebeck coefficients and conductivities by 1% or less, with a coefficient's size taken as at least 86 μV/K and at most 500."]}, "run_times": {"this_property": ["r²SCAN single point (15 atoms, 30 k-points): 19 s on 4 vCPUs (AMD EPYC).", "r²SCAN single point (15 atoms, 100 k-points): 13 s on 16 vCPUs (AMD EPYC).", "r²SCAN single point with band energies (15 atoms, 30 k-points, bands at 79 k-points): 19 s on 16 vCPUs (AMD EPYC).", "r²SCAN single point with band energies (15 atoms, 30 k-points, bands at 19 k-points): 41 s on 4 vCPUs (AMD EPYC).", "r²SCAN+SOC single point with band energies, 6 runs (15 atoms, 30 k-points): from 14 s (bands at 6 k-points) to 1.8 min (bands at 83 k-points) on 16 vCPUs, summing to 5.2 min.", "Gaussian-process model of a hybrid's correction to the bands, 3 runs: 1 to 2 s each on 4 vCPUs (Intel Xeon), summing to 5 s.", "HSE06+SOC single point with band energies, 3 runs (15 atoms, 12 k-points, light settings): from 94 s (bands at 9 k-points) to 2.2 min (bands at 12 k-points) on 32 vCPUs (AMD EPYC), summing to 5.3 min.", "r²SCAN+SOC single point with band energies, 11 runs (15 atoms, 30 k-points, bands at 94 k-points): 1.8 to 13 min each on 16 vCPUs (Intel Xeon), summing to 53 min.", "BoltzTraP2, band interpolation and Boltzmann transport, 3 runs (15 atoms, 16 bands): from 17 s (643 irreducible k-points) to 23 s (1,280 irreducible k-points) on 4 vCPUs (Intel Xeon), summing to 62 s.", "BoltzTraP2, band interpolation and search for valleys (15 atoms, 16 bands, 252 irreducible k-points): 3 s on 4 vCPUs (Intel Xeon).", "Together these used 19 vCPU-hours."]}}